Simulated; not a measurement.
{"formula": "Mo2O4(SO4)", "space_group": "P2_1", "property": "magnetic ground state among collinear orders", "method": {"name": "r²SCAN+U (U = 2.7 eV on Mo)", "program": "dft", "known_error": "On oxides and halides with a U in our tests, it told rightly whether a magnet has a net moment or is an antiferromagnet in 158 of 184, missed measured ordered moments by 0.3 μB on average, and gave an order to 10 of 11 that really have none. Its competing phases and elements may have used any of our builds. Put on one zero, their energies agreed within 0.13 meV per atom in nine of ten, but about one magnetic run in fifty ended in another state."}, "notes": ["The moments are spins alone, and a site's is that within a sphere whose radius is about 0.4 of its atom's shortest bond. That holds only a third to three quarters of a 4d or 5d ion's spin.", "A label such as Mo1 counts that element's sites, in the structure's order.", "The gap in r²SCAN+U may be too narrow, but a U on Mo or W can also open a gap in a crystal that is really a metal."], "caution": "Some of these results are doubtful; see the notes after them.", "structure": {"cell": {"a": 5.336, "b": 17.548, "c": 6.65, "beta": 90.23}, "sites": [["Mo", "2a", 0.001, 0, 0.2567], ["Mo", "2a", 0.0151, 0.6645, 1.1037], ["Mo", "2a", 0.5079, 0.5771, 0.4108], ["Mo", "2a", 0.4989, -0.2554, 0.7626], ["S", "2a", 0.0194, -0.1868, 0.451], ["S", "2a", 0.4776, 0.9318, 0.9494], ["O", "2a", 0.0029, 0.0783, 0.0856], ["O", "2a", 0.0146, 0.767, 1.2652], ["O", "2a", 0.2784, 1.02, 0.3856], ["O", "2a", 0.1734, 0.2883, 0.4081], ["O", "2a", 0.208, 0.5355, 0.5636], ["O", "2a", 0.2011, 0.1192, 0.7256], ["O", "2a", -0.0345, 0.8925, 0.3922], ["O", "2a", 0.2716, 0.8102, 0.5429], ["O", "2a", 0.466, 0.3519, 0.1015], ["O", "2a", 0.2994, 0.6333, 0.2101], ["O", "2a", 0.2844, 0.21, 1.0598], ["O", "2a", 0.3313, 0.4587, -0.0914], ["O", "2a", 0.2205, 0.7253, 0.8896], ["O", "2a", 0.2252, -0.0651, 1.0399], ["O", "2a", 0.5037, 0.1678, 0.4068], ["O", "2a", 0.4842, 0.976, 0.7622]], "relaxed_in": "r²SCAN+U (U = 2.7 eV on Mo)", "starting_structure": "a guess, made by putting other elements into another crystal's structure, and relaxing or resizing it with learned potentials"}, "values": {"magnetic_order": "antiferromagnetic", "kind_of_order_is_decided_in_this_method": true, "net_moment_μB_per_formula_unit": 0.0, "site_moments_μB": {"Mo1": [0.03, -0.03], "Mo4": [0.04, -0.04], "Mo3": [1.25, -1.25], "Mo2": [0.41, -0.41], "O6": [0.08, -0.08], "O10": [0.11, -0.11], "O3": [0.06, -0.06], "O15": [0.07, -0.07], "O1": [0.04, -0.04], "O5": [0.08, -0.08]}, "list_of_orders": [{"order": "the ground state's order (spins opposed in none of the Mo2–Mo3 pairs at 3.62 Å, all at 3.73 Å and none at 8.32 Å)", "energy_meV_per_magnetic_atom": -123}, {"order": "spins opposed in none of the Mo2–Mo3 pairs at 3.62 Å, all at 3.73 Å and all at 8.32 Å", "energy_meV_per_magnetic_atom": -123}, {"order": "spins opposed in all of the Mo2–Mo3 pairs at 3.62 Å, all at 3.73 Å and all at 8.32 Å", "energy_meV_per_magnetic_atom": -113}, {"order": "spins opposed in all of the Mo2–Mo3 pairs at 3.62 Å, all at 3.73 Å and none at 8.32 Å", "energy_meV_per_magnetic_atom": -113}, {"order": "parallel spins (0.2 to 1.4 μB on only 3/4 of the Mo)", "energy_meV_per_magnetic_atom": 0}]}, "ground_state": {"method": "r²SCAN+U", "program": "dft", "energy_above_hull_meV_per_atom": 5}, "notes_on_the_results": {"notes": ["By their coarse meshes of k-points, the list's energies can be several meV off.", "The crystal's relaxation moved far from the starting structure.", "Spins are opposed in all of the Mo3–Mo3 pairs at 5.34 Å and in all at 6.65 Å. The pairs that O bridges at over 140° are Mo–O–Mo at 3.66 Å (154°), all parallel; and Mo–O–Mo at 3.73 Å (167°), all opposed.", "This is the lowest state found from 19 collinear starts. The list's distances and energies, per magnetic atom, are from rougher runs with fewer k-points, on the structure relaxed from parallel spins. With the two compared states relaxed and with the full k-points, this state lies 168 meV per magnetic atom below parallel spins. Started afresh on this state's own structure, with no atom moved, parallel spins lie 223 meV per magnetic atom above it. The list leaves out further states, from −109 up. The atoms that count as magnetic here are 1/4 of the Mo.", "The electrons with a U may settle in several states, and this is the lowest that a search found in this cell. The orbitals with a U have less symmetry than the starting structure, and the atoms were free to follow."]}}